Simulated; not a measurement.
{"property": "adsorption energy", "adsorbate": "SiH2I2", "adsorbate_name": "diiodosilane", "adsorbate_formula": "H2I2Si", "surface": "TiN(111), with a full layer of O in the places of the next N, and H on one O in three", "series": ["Adsorption of the disubstituted silanes, SiH2X2, on TiN(111), with a full layer of O in the places of the next N, and H on one O in three, changing the group X", "Adsorption of SiH2I2 on the metals, nitrides and oxides that meet in selective deposition, changing the surface", "Adsorption of SiH2I2 on TiN(111), changing how the surface is ended"], "definition": "The energy of the slab with one adsorbate, less those of the relaxed clean slab and the free adsorbate, so that a negative one means binding. It has no zero-point, thermal or spin–orbit term.", "method": "Plane-wave PAW DFT, with a dipole correction and Gaussian smearing of 0.2 eV, extrapolated to none. r²SCAN+rVV10 relaxed the slabs at a cutoff of 570 eV with a shifted 2×2 mesh, and their energies are single points with a shifted 3×3 mesh. rev-vdW-DF2 and vdW-DF2 each relaxed the lowest structure and its references again, with no search of its own (so a looser form may be lower in it) and with the slab scaled to its own lattice, at 510 eV (570 for vdW-DF2). The free adsorbate is in a box, at Γ with 0.01 eV of smearing. The DFT code's cutoffs are the middle of a smooth edge, and its single points have its search for lower electronic states. The slab's runs have no spin.", "slab": "The slab was cut from the bulk crystal, with 7 atomic layers, of which 4 are Ti. The lowest 3 are held at the bulk's places. A held layer of O covers its back. Its cell has 48 Ti, 36 N, 24 O and 4 H, and one adsorbate on one side, which is 1.08 per nm².", "search": "The learned potential PET-MAD with D3 and another learned potential proposed poses from 208 starts and 48 further moves. DFT took a few steps in 10 trials, and went on to relax 4. The search was for the whole molecule, and didn't look for its reactions, whose products may lie much lower. Starts were put in contact, so a barrier may lie between the gas and a structure here.", "known_errors": "This sort of face wasn't checked against measurements. On others r²SCAN+rVV10 mostly bound small adsorbates too strongly, with mean errors of 23% for atoms, radicals and CO on bare metals, 31% for other molecules there and 41% on bare conducting compounds. Against the RPA on its own structures, on Cu, Ru, Mo and TiN, r²SCAN+rVV10 bound molecules more strongly by 0.42 eV on average (44%, in 38 cases), and atoms and radicals by 0.45 eV (12%, in 17). rev-vdW-DF2 did so by 21% and 13%. In 70 random cases, two searches that were at least as thorough as this one differed by over 0.05 eV in five (by up to 1.2 eV, or about 50%), and in a sixth only one of them found a minimum with the molecule whole. So a lower structure is missed in a few per cent or more. In 25 cases, 1.3 to 2 times the area moved the energy by 0.02 eV on average (1%), and 0.19 at most. On ten metallic faces two more held layers moved CO's and O's energies by 0.06 eV on average (2%), and by 0.13 at most.", "notes": ["The full, ordered layer is an idealised ending."], "adsorption_energy_eV": {"r²SCAN+rVV10": -0.6, "rev-vdW-DF2": -0.55, "vdW-DF2": -0.56}, "agreement": "The 3 functionals agree on the sign. They span 0.05 eV, or 8% of r²SCAN+rVV10's value.", "log10_of_the_desorption_rate_per_s": {"about": "Only an estimate, which takes the binding energy for the barrier. Its prefactor of 1e16 per second is assumed, and could be off by two or three powers of ten. Each 0.1 eV of error in the energy is about another, and r²SCAN+rVV10 mostly binds too strongly, so the true rate is probably higher, and may lie outside the range. A reaction may come first.", "150 °C": {"r²SCAN+rVV10": 9, "range_over_the_functionals": [9, 9]}, "300 °C": {"r²SCAN+rVV10": 11, "range_over_the_functionals": [11, 11]}}, "in_r²SCAN+rVV10": {"geometry": {"about": "A bond here is a distance within 0.4 Å of the sum of two covalent radii, or 0.3 Å with H.", "binding": "No atom of it is within bonding distance of the surface. It accepts 2 hydrogen bonds.", "hydrogen_bonds_ang": [{"surface O–H···I": 2.73}, {"surface O–H···I": 2.8}], "height_of_its_lowest_I_over_the_outermost_O_ang": 3.19, "its_most_changed_bonds_free_and_adsorbed_ang": {"I–Si": [[2.435, 2.446], [2.435, 2.444]], "Si–H": [[1.475, 1.477], [1.475, 1.476]]}, "largest_move_in_the_slab_but_for_H_ang": {"O": 0.01}, "shortest_distance_to_its_periodic_images_ang": 6.31}, "parts_of_the_energy_eV": {"straining_the_slab": 0.01, "straining_the_adsorbate": 0.0, "between_its_periodic_images_without_the_slab": -0.01, "joining_the_two_in_those_shapes": -0.6}, "rVV10's_term_within_the_whole_eV": -0.38, "bader_charges_e": {"net_on_the_adsorbate's_atoms": 0.06, "at_its_closest_bonds_before_and_after": {"surface H (which had bonds to 1 O)": [0.61, 0.6], "adsorbate I (which had bonds to 1 Si)": [-0.59, -0.57]}}, "dipole_of_the_free_adsorbate_debye": 0.78, "work_function_clean_and_covered_eV": [3.53, 3.58], "d_band_centre_of_the_clean_site_from_the_fermi_level_eV": {"Ti": 0.76}, "vibrations": {"about": "Harmonic and unscaled. The slab is fixed. Modes against the surface are rough, and those under 100 cm⁻¹ aren't listed.", "free_per_cm": [2261, 2242, 929, 792, 664, 497, 395, 326], "adsorbed_per_cm": [2261, 2233, 919, 790, 667, 502, 386, 322], "change_of_zero_point_energy_on_adsorption_eV": 0.01}, "other_relaxed_structures": [{"binding": "No atom of it is within bonding distance of the surface. It accepts 1 hydrogen bond.", "energy_from_the_same_zero_eV": -0.59}, {"binding": "Its Si is bonded to 1 O of the surface. It accepts 2 hydrogen bonds.", "closest_bonds": ["adsorbate Si (which had bonds to 2 H and 2 I) to surface O (which had bonds to 3 Ti), 1.77 Å"], "energy_from_the_same_zero_eV": -0.58}], "structure": {"about": "In Å, from the slab's nearest atom, with z along the outward normal.", "cell_ang": [[10.347, 0.0, 0.0], [-5.174, 8.961, 0.0], [0.0, 0.0, 31.0]], "adsorbate": ["Si 1.57 -0.86 3.39", "H 0.97 -0.56 4.70", "H 0.75 -0.40 2.25", "I 1.82 -3.29 3.23", "I 3.73 0.28 3.28"], "nearest_atoms_of_the_slab": ["O 0.00 0.00 0.00", "H 2.66 1.47 1.07", "H 0.05 -3.04 1.07", "O 2.58 -1.49 0.01", "O 2.59 1.50 0.10", "Ti 0.90 -1.42 -1.02", "O 0.00 -2.99 0.10", "O 2.59 -4.48 -0.01", "O 5.18 0.00 0.00", "Ti 0.78 1.50 -1.02"]}}, "as_the_other_functionals_relaxed_it": {"rev-vdW-DF2": {"lattice_longer_by_percent": 0.1, "distance_from_its_I_to_Ti_ang": 4.4}, "vdW-DF2": {"lattice_longer_by_percent": 2.5, "distance_from_its_I_to_Ti_ang": 4.51}}, "orbital_levels_from_the_vacuum_eV": {"about": "An empty level within 1.2 eV of the vacuum is left out.", "r²SCAN+rVV10": {"free_adsorbate": {"highest_filled": -6.93, "lowest_empty": -2.03}}}, "runs_below": "They are those on the slab with its adsorbate, and any that ran out of memory. The references' had like inputs, and are left out with their warnings. The first steps were stopped after six on purpose, which the DFT code can call a failure.", "run_times": ["relaxations with a learned potential, and not DFT (117 atoms): 22 s on one shared H100.", "search for poses with the learned potential PET-MAD-S 1.6.0 and D3 (117 atoms): 832 s on 16 vCPUs (AMD EPYC).", "r²SCAN+rVV10 first steps from several poses in the DFT code, 3 runs (117 atoms): 461 to 1,035 s each on 8 vCPUs (AMD EPYC).", "r²SCAN+rVV10 relaxation, 3 runs (117 atoms): 76 to 440 s each on 8 vCPUs (AMD EPYC).", "r²SCAN+rVV10 forces at displaced structures, for vibrations, in the DFT code (117 atoms): 1,899 s on 8 vCPUs (AMD EPYC).", "run in the DFT code that needed more memory, 2 runs: 444 to 1,054 s each on 8 vCPUs (AMD EPYC, Intel Xeon).", "r²SCAN+rVV10 single point (117 atoms): 283 s on 16 vCPUs (AMD EPYC).", "r²SCAN+rVV10 single point, 2 runs (117 atoms): 440 to 1,825 s each on 8 vCPUs (AMD EPYC, Intel Xeon).", "rev-vdW-DF2 relaxation (117 atoms): 239 s on 8 vCPUs (AMD EPYC).", "rev-vdW-DF2 single point (117 atoms): 101 s on 8 vCPUs (AMD EPYC).", "vdW-DF2 relaxation (117 atoms): 388 s on 8 vCPUs (Intel Xeon).", "vdW-DF2 single point (117 atoms): 98 s on 16 vCPUs (AMD EPYC)."]}